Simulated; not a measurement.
{"formula": "RbNp(PO4)2", "space_group": "C2/m", "property": "relaxed structure and formation energy", "method": {"name": "r²SCAN+U (U = 1 eV on Np)", "program": "dft", "known_error": "On 18 oxides and halides of Np and Pu in our tests, each left out of the fit of its elements' energies, it missed measured formation enthalpies by 0.04 eV per atom on average, but, partly against estimated enthalpies, it put some halides 0.05 to 0.27 too low."}, "notes": ["A learned potential took the relaxation's first steps, and DFT finished it. No distortion of lower symmetry was looked for, except any that an order of spins or orbitals brings, so the crystal may be unstable against one.", "The values with spin–orbit coupling rest on a further run, with no atom moved and the spins started along c. All the others leave it out.", "The hull is built from a list of measured and predicted phases of these elements, in the same method. Most of those were relaxed by a learned potential and then loosely by DFT, which in a few left the potential's cell as it was.", "The energies of the metals with a U, and of O₂, F₂ and Cl₂, each have a shift that is fitted to measured formation enthalpies.", "A label such as O1 counts that element's sites, in the structure's order.", "The formation energy is relative to bcc Rb, Np's fitted energy, black P (measured enthalpies usually start from red P or else from white P, which lies higher) and O₂'s fitted energy.", "Our list of phases has no other structure of this formula, so none was compared.", "The moments on neptunium are the spins alone, without the orbital moment, which opposes the spin and is usually as large or larger. The real moments on neptunium, and their order, may be quite different, or they may vanish.", "Neptunium has no stable isotope, so this crystal is radioactive.", "The formation energy isn't corrected for spin–orbit coupling.", "In our tests on NpO₂ and PuO₂, the gap in r²SCAN+U was 0.9 to 1.4 eV too narrow (against the measured gaps in McCleskey et al., J. Appl. Phys. 113, 013515, 2013).", "With spin–orbit coupling a gap in r²SCAN+U is usually too narrow, so it needn't be nearer the real one than the gap without.", "r²SCAN+U can choose the wrong magnetic order, or give one to a crystal that really has none."], "caution": "Some of these results are doubtful; see the notes after them.", "structure": {"cell": {"a": 8.736, "b": 5.517, "c": 8.51, "beta": 94.64}, "sites": [["Rb", "2a", 0, 0, 0], ["Np", "2c", 0, 0, 0.5], ["P", "4i", 0.3658, 0, 0.7107], ["O", "4i", 0.2333, 0, 0.5717], ["O", "4i", 0.3087, 0, 0.8693], ["O", "8j", 0.0355, 0.2733, 0.3226]], "relaxed_in": "r²SCAN+U (U = 1 eV on Np)", "before_relaxation": {"source": "a calculated one from the Alexandria database", "space_group": "C2/m", "cell": {"a": 9.035, "b": 5.537, "c": 8.701, "beta": 92.69}, "sites": [["Rb", "2a", 0, 0, 0], ["Np", "2c", 0, 0, 0.5], ["P", "4i", 0.3562, 0, 0.7107], ["O", "4i", 0.2204, 0, 0.5879], ["O", "4i", 0.3114, 0, 0.8734], ["O", "8j", 0.0488, 0.2728, 0.3304]]}}, "values": {"formation_energy_eV_per_atom": -2.722, "energy_above_hull_meV_per_atom": 33, "band_gap_eV": 1.75, "gap_is_direct": true, "least_direct_gap_eV": 1.75, "density_g_per_cm3": 4.16, "volume_Å3_per_atom": 17.03, "magnetic_order": "ferromagnetic", "kind_of_order_is_decided_in_this_method": false, "net_moment_μB_per_formula_unit": 2.0, "band_gap_with_spin_orbit_eV": 1.53, "dimensions_of_bonding": 3, "is_polar": false, "nearest_neighbours_Å": {"P–O": 1.48, "Np–O": 2.08, "Rb–O": 3.0}, "neighbours": {"Rb": "10 O (2 at 3.00, 4 at 3.13 and 4 at 3.37 Å)", "Np": "6 O (2 at 2.08 and 4 at 2.17 Å) [NpO₆ octahedron]", "P": "4 O (1 at 1.48, 2 at 1.56 and 1 at 1.59 Å)", "O1": "1 P at 1.59 Å and 1 Np at 2.08 Å", "O2": "1 P at 1.48 Å and 3 Rb (1 at 3.00 and 2 at 3.37 Å)", "O3": "1 P at 1.56 Å, 1 Np at 2.17 Å and 1 Rb at 3.13 Å"}, "lowest_mixture_of_other_formulas": [{"formula": "NpO(PO4)", "space_group": "P-1", "share_of_atoms": 0.583, "formation_energy_eV_per_atom": -2.913, "structure_is_by_analogy": true}, {"formula": "RbPO3", "space_group": "P2_1/c", "share_of_atoms": 0.417, "formation_energy_eV_per_atom": -2.535, "structure_is_from": "the Materials Project"}], "energy_above_that_mixture_meV_per_atom": 33}, "notes_on_the_results": {"notes": ["Through its 6 O, Np shares corners with 6 P. Through its 4 O, P shares corners with 3 Np. That count leaves out Rb.", "The magnetic order is undecided, since the lowest states are too close to rank with confidence.", "Occupations of the f shells' natural orbitals, out of 1 for each spin, with U = 1 eV on Np: Np, majority 1.00, 0.99, 0.27, 0.22, 0.18, 0.11 × 2 and minority 0.17, 0.15 × 2, 0.09, 0.08, 0.04, 0.00. These 5f orbitals are found without spin–orbit coupling, which would mix them, so the real states are combinations of them.", "The electrons with a U may settle in several states, and this is the lowest that a search found in this cell.", "The band gap is direct, at the zone-boundary point k = (1, 0, 0). Both edges of the gap belong to the majority spin. The conduction bands are as low at the zone-boundary point k = (1, 0, −0.5), to within 0.01 eV. Here k is in the reciprocal axes of the conventional cell."]}, "run_times": {"relaxation_and_ground_state": ["The learned potential PET-OMat, first guess at the structure, which DFT may not use (12 atoms): 10 s on 4 vCPUs (AMD EPYC).", "r²SCAN+U single point, 13 runs: from 19 s (12 atoms, 48 k-points, light settings) to 2.3 min (24 atoms, 24 k-points, spin-polarised, light settings) on 4 vCPUs (Intel Xeon), summing to 12 min.", "r²SCAN+U single point, 6 runs (spin-polarised): from 21 s (12 atoms, 196 k-points) to 2.3 min (24 atoms, 98 k-points) on 16 vCPUs, summing to 5.5 min.", "r²SCAN+U search for the lowest filling of the orbitals, 2 runs (12 atoms, 18 k-points, spin-polarised, light settings): 29 to 60 s each on 4 vCPUs (Intel Xeon).", "r²SCAN+U relaxation (12 atoms, 50 k-points, spin-polarised, 13 steps): 2.3 min on 16 vCPUs (Intel Xeon).", "r²SCAN+U single point with band energies, 2 runs (12 atoms, 196 k-points, spin-polarised): 24 s (bands at 81 k-points) and 38 s (bands at 10 k-points) on 16 vCPUs.", "r²SCAN+U single point with band energies (12 atoms, 30 k-points, bands at 13 k-points, spin-polarised): 42 s on 4 vCPUs (Intel Xeon).", "r²SCAN+U+SOC single point with band energies, 2 runs (12 atoms, 30 k-points): 47 s (bands at 13 k-points) and 5.7 min (with a search for the band edges over many further k-points) on 16 vCPUs (Intel Xeon).", "Together these used 5.0 vCPU-hours."]}}